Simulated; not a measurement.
{"formula": "CaAuIn2", "space_group": "Cmcm", "property": "phonon spectrum", "method": {"name": "harmonic phonons by finite displacements in r²SCAN", "program": "The DFT code for the forces and phonopy 4.13 for the interpolation, with our own scripts for the force constants and sums", "known_error": "In our tests on crystals that r²SCAN makes metals without moments, the entropy at 298 K was typically 2% from the measured one and at worst 13% too low (13 crystals), the highest optical frequency at Γ, without any longitudinal shift, typically 4% and at worst 14% (14), and the zone's boundary wasn't tested."}, "notes": ["The force constants are from frozen waves at 12 distinct wavevectors, on a superlattice that is at least 15 Å across.", "The electrons are smeared by 0.15 eV, which weakens any anomaly that comes from the Fermi surface.", "The sums over the modes are given whether or not the crystal survives to each temperature, and leave out anharmonicity, thermal expansion and the electrons' part.", "The k-points can move a metal's low modes far: in our tests a denser mesh raised one by half in one metal, and made a large imaginary one real in another.", "An instability that the Fermi surface causes between the calculated wavevectors could be missed, as could a weak one to a uniform strain.", "The Debye temperature is that of a Debye spectrum with the same mean frequency, and can lie far from the usual one, which rests on the sound waves.", "The dispersion's lines are in the reciprocal axes of the conventional cell, and run from Γ up to the wave that doubles the primitive cell. A point with * is interpolated, which is least sure for the lowest branches, and can make a real mode imaginary.", "Wavevectors q are in the reciprocal axes of the conventional cell. After ≡ comes the shortest equivalent one.", "The values leave out spin–orbit coupling."], "structure": {"cell": {"a": 4.581, "b": 10.864, "c": 7.6}, "sites": [["Ca", "4c", 0, 0.0749, 0.25], ["Au", "4c", 0, 0.7888, 0.25], ["In", "8f", 0, 0.3645, 0.0509]], "relaxed_in": "r²SCAN", "starting_structure": "a measured one from the Crystallography Open Database"}, "values": {"has_imaginary_modes": false, "highest_frequency_cm-1": 184, "optical_frequencies_at_gamma_cm-1": [55, 63, 67, 70, 92, 92, 96, 104, 104, 108, 114, 121, 135, 144, 148, 149, 159, 160, 164, 165, 178], "frequencies_at_zone_boundary_cm-1": {"q = (1/2, 1/2, 0)": [33, 46, 51, 63, 66, 75, 76, 87, 88, 94, 104, 112, 114, 115, 121, 122, 123, 138, 149, 162, 166, 173, 183, 183], "q = (0, 0, 1/2)": [39, 39, 46, 46, 64, 64, 81, 81, 86, 86, 108, 108, 120, 120, 128, 128, 129, 129, 160, 160, 164, 164, 173, 173], "q = (1, 0, 0) ≡ (0, 1, 0)": [42, 42, 46, 47, 62, 68, 78, 92, 93, 93, 100, 107, 112, 114, 120, 122, 129, 144, 146, 157, 166, 171, 172, 181], "q = (1, 0, 1/2) ≡ (0, 1, 1/2)": [49, 49, 50, 50, 60, 60, 84, 84, 96, 96, 105, 105, 114, 114, 123, 123, 127, 127, 164, 164, 164, 164, 178, 178], "q = (1/2, 1/2, 1/2)": [50, 50, 54, 54, 69, 69, 85, 85, 88, 88, 91, 91, 107, 107, 124, 124, 149, 149, 156, 156, 172, 172, 175, 175]}, "dispersion_cm-1": {"(ζ, 0, 0)": {"ζ = 0": [0, 0, 0, 55, 63, 67, 70, 92, 92, 96, 103, 104, 108, 114, 121, 135, 144, 148, 149, 159, 160, 164, 165, 178], "ζ = 1/4*": [30, 40, 56, 56, 65, 66, 69, 78, 91, 94, 102, 108, 110, 110, 127, 134, 134, 144, 144, 162, 170, 171, 175, 175], "ζ = 1/2*": [37, 42, 51, 59, 67, 74, 75, 85, 88, 99, 104, 105, 115, 119, 120, 121, 124, 138, 147, 163, 164, 173, 183, 183], "ζ = 3/4*": [42, 44, 56, 57, 60, 70, 78, 80, 94, 95, 96, 106, 108, 112, 120, 128, 129, 138, 147, 164, 166, 167, 177, 182], "ζ = 1": [42, 42, 46, 47, 62, 68, 78, 92, 93, 93, 100, 107, 112, 114, 120, 122, 129, 144, 146, 157, 166, 171, 172, 181]}, "(0, ζ, 0)": {"ζ = 0": [0, 0, 0, 55, 63, 67, 70, 92, 92, 96, 103, 104, 108, 114, 121, 135, 144, 148, 149, 159, 160, 164, 165, 178], "ζ = 1/4*": [14, 14, 27, 55, 63, 63, 72, 92, 92, 95, 104, 106, 110, 113, 121, 133, 143, 148, 149, 159, 161, 166, 167, 179], "ζ = 1/2*": [27, 27, 50, 53, 57, 63, 74, 91, 92, 94, 103, 110, 110, 112, 121, 128, 136, 147, 148, 158, 163, 169, 171, 180], "ζ = 3/4*": [36, 37, 50, 50, 62, 64, 76, 91, 92, 94, 101, 108, 113, 113, 120, 124, 131, 145, 147, 157, 165, 170, 172, 181], "ζ = 1": [42, 42, 46, 47, 62, 68, 78, 92, 93, 93, 100, 107, 112, 114, 120, 122, 129, 144, 146, 157, 166, 171, 172, 181]}, "(0, 0, ζ)": {"ζ = 0": [0, 0, 0, 55, 63, 67, 70, 92, 92, 96, 103, 104, 108, 114, 121, 135, 144, 148, 149, 159, 160, 164, 165, 178], "ζ = 1/8*": [11, 13, 18, 55, 60, 69, 70, 91, 91, 97, 100, 104, 109, 117, 122, 133, 143, 143, 155, 159, 159, 164, 167, 178], "ζ = 1/4*": [21, 26, 33, 54, 57, 70, 73, 88, 89, 94, 101, 105, 112, 123, 125, 129, 136, 138, 159, 160, 160, 163, 170, 176], "ζ = 3/8*": [31, 37, 42, 52, 57, 69, 77, 85, 85, 89, 106, 107, 116, 124, 127, 128, 130, 132, 159, 162, 163, 163, 172, 175], "ζ = 1/2": [39, 39, 46, 46, 64, 64, 81, 81, 86, 86, 108, 108, 120, 120, 128, 128, 129, 129, 160, 160, 164, 164, 173, 173]}}, "density_of_states": {"bin_width_cm-1": 10, "percent_of_modes": [0, 0, 1, 3, 6, 7, 7, 3, 8, 9, 7, 9, 8, 5, 3, 4, 10, 9, 2]}, "mean_frequency_cm-1": 109, "mean_frequency_by_element_cm-1": {"Ca": 148, "Au": 77, "In": 105}, "debye_temperature_of_the_mean_frequency_K": 209, "widest_gap_cm-1": 0, "zero_point_energy_meV_per_atom": 20.3, "vibrational_free_energy_meV_per_atom": {"50 K": 19, "100 K": 12, "200 K": -16, "298 K": -56, "600 K": -222, "1000 K": -503}, "vibrational_entropy_J_per_K_mol_atoms": {"50 K": 7.3, "100 K": 18.8, "200 K": 34.1, "298 K": 43.6, "600 K": 60.8, "1000 K": 73.5}, "isochoric_heat_capacity_J_per_K_mol_atoms": {"50 K": 12.3, "100 K": 20.1, "200 K": 23.5, "298 K": 24.3, "600 K": 24.8, "1000 K": 24.9}, "isochoric_specific_heat_at_298_K_J_per_g_K": 0.208, "mean_on_site_force_constant_N_per_m": {"Ca": 55, "Au": 83, "In": 84}, "rms_displacement_along_one_axis_at_298_K_Å": {"Ca": 0.112, "Au": 0.104, "In": 0.101}, "rms_displacement_along_one_axis_at_0_K_Å": {"Ca": 0.056, "Au": 0.037, "In": 0.041}, "rms_displacement_by_axis_at_298_K_Å": {"Ca": {"a": 0.107, "b": 0.103, "c": 0.125}, "Au": {"a": 0.095, "b": 0.106, "c": 0.109}, "In": {"a": 0.105, "b": 0.105, "c": 0.091}}}, "ground_state": {"method": "r²SCAN", "program": "dft", "energy_above_hull_meV_per_atom": 0, "magnetic_order": "none"}, "notes_on_the_results": {"notes": ["The zone's boundary is listed only where a wave doubles the cell. The softest mode there has 51% of its kinetic energy on Au and 43% on In. Au moves furthest.", "The spectrum has no gap wider than 6 cm⁻¹."]}, "run_times": {"this_property": ["r²SCAN single point (8 atoms, 576 k-points): 44 s on 4 vCPUs (AMD EPYC).", "r²SCAN single point, 64 runs: from 18 s (8 atoms, 576 k-points) to 11 min (48 atoms, 96 k-points) on 16 vCPUs, summing to 2.2 h.", "phonopy, phonon spectrum and thermal properties from given force constants (8 atoms): 2 s on 4 vCPUs (AMD EPYC).", "phonopy, phonon density of states from given force constants (8 atoms): 1 s on 4 vCPUs (AMD EPYC).", "phonopy, phonon dispersion from given force constants (8 atoms): 2 s on 4 vCPUs (AMD EPYC).", "Together these used 36 vCPU-hours."]}}